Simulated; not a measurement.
{"title": "A matched pair for the selective deposition of Ru: Ru(dmbd)(CO)₃, with pyridine as the inhibitor, on Ru(0001) and on Si₃N₄", "precursor": "Ru(dmbd)(CO)₃ [tricarbonyl(2,3-dimethylbutadiene)ruthenium]", "inhibitor": "pyridine", "co-reactant": "H₂ [hydrogen]", "series": ["Selective deposition: Ru(dmbd)(CO)₃ [tricarbonyl(2,3-dimethylbutadiene)ruthenium], after each inhibitor, on two surfaces. The first is bare Ru(0001), and the second is amorphous Si₃N₄ with 4.3 NH₂ and 4.3 NH per nm²"], "method": "Plane-wave PAW DFT, on periodic slabs. Learned potentials quenched any glass and proposed the poses and paths, and r²SCAN+rVV10 refined the lowest, so it gives the structures, bond lengths and charges. The other functionals' energies are single points on those structures, with hybrids only where the slab has a gap. A lower pose or path may exist, and only a few sorts of first reaction were searched. On a layer those were up to three sorts at what is left of the surface, and one attack on the inhibitor.", "known_errors": "Such calculations failed our test of whether they predict a measured selectivity. A kinetic rule, which we fixed beforehand, turned their energies into a call of growth on one surface, on the other, or with no selectivity. It was right for 22 of 50 published cases (44%), where always saying “no selectivity” is right for 25. Of the 25 selective cases it got 6 and had 3 backwards, and it called 9 of the other 25 selective. Where all the functionals agreed it was right for 19 of 38. On 24 further cases it got 11, as does that same guess. This tests the slabs, the energies and that rule together, and says nothing of any one energy's accuracy. The simpler comparisons of rates that are given here weren't tested themselves, and neither they nor the methods' agreement should be read as a forecast of whether or where a film grows. Each surface is one small, ideal patch, which is taken to stay as it is. A rate is that of the most reactive site that was found, however scarce, so a face with few such sites can seem as reactive as one with many. Steps, grain boundaries, dirt, later reactions, the precursor's decomposition in the gas and the growth of nuclei are left out, so a ratio of first steps' rates isn't a film's selectivity. This method's transition states missed our check against measurements: r²SCAN+rVV10 put 18 of 19, mostly of small molecules on silicon and metals, lower against the gas than experiments do, and was off by 0.38 eV on average (76% of their mean size, or 3.7 decades in a rate at 250 °C), and rev-vdW-DF2 by 0.30 eV (59%). A second check judged r²SCAN+rVV10's mean errors by pass marks that we fixed beforehand. Its measurements are mostly of small molecules, and its desorptions mostly of weakly bound ones, near 200 K. The 55 free-energy barriers to desorption from metals were 22% off, mostly too high, which passes, but is no better than guessing one value for all (rev-vdW-DF2 was 30% off, mostly too low, and misses). Without Au and Ag r²SCAN+rVV10's error is 32%, which would miss. The 31 on bare oxides and graphite were 18% off, which passes (rev-vdW-DF2 was 29% off, and misses). The 20 prefactors of desorption were 1.5 decades off, mostly too high, which only just passes, but is no better than guessing one value for all. The 16 free-energy barriers to a first reaction on metals were 26% off, mostly too low, which misses (rev-vdW-DF2 was 26% off, mostly too low, and misses). The 14 free-energy barriers to a layer's decomposition on metals were 51% off, mostly too high, which misses, and is no better than guessing one value for all (rev-vdW-DF2 was 50% off, and misses). The worst was four times too high, in a perfect layer that left its fragments no free site, and 3 more layers gave no value. The 10 chances that a precursor reacts at a collision were 4.2 decades off, too high in 8, which misses, and is no better than guessing one value for all (rev-vdW-DF2 was 4.0 decades off, too high in 8, and misses). About half of those references are our estimates from the dose that saturates a face, whereas the calculation is for its best site. The 12 chances that H₂ or CH₄ reacts at a collision with a metal were 1.6 decades off, too high in 12, which passes (rev-vdW-DF2 was 1.0 decades off, too high in 10, and passes). The 43 full layers' densities were 27% off, which misses. On metals the outcome was right for 42 of 43 molecules that react on heating, and 18 of 27 that leave whole, which misses. Another 5 of its slowest cases hadn't ended. No rate was checked for a precursor of Mo, Ru or Hf, on a native oxide, or for any precursor on a layer. The Si₃N₄ slab isn't in its lowest form. The values here count from the slab as it was prepared, unless they say otherwise.", "definitions": "Energies are electronic ones, in eV, with no zero-point term. A binding energy, a top and a reaction energy count from the surface and the molecule apart, and are negative where they lie lower. A reaction's top is its highest saddle, or what stands in for one, and its products may lie higher still. Its barrier is that top above the whole molecule's bound state, as it's given. No barrier was searched between that state and the gas or a path's start, so the desorption barrier is taken as the binding's size. A reaction's values are those of the site where its path was followed, and its product may lie lower at another. A table of the fastest reaction's rates takes each method's own fastest at each temperature. But on a layer each reaction's way in from the gas was followed too, and gives the top where it's the harder step. A layer's loss counts from the intact layer, with any co-reactant apart. It's that of one of the better-held molecules, so a weaker one may go sooner, and the last ones later. A method that has no value for it is given r²SCAN+rVV10's in the fates. Those and the uptakes are a freshly dosed layer's, before any co-reactant. A star marks what is bound to the surface, and ·H a molecule or ligand that has taken up a hydrogen.", "rates": {"about": "Rates are by transition-state theory, from each named method's energies on r²SCAN+rVV10's structures, with a value for each temperature. The spread is the range of the methods' logarithms. rev-vdW-DF2 and optB88-vdW are close kin, so their agreement shows little. Gases are ideal, with their translation, rigid rotation, symmetry number and spin. Calculated vibrations are r²SCAN+rVV10's harmonic ones, of the whole molecule and of the surface's light atoms that it engages. A small imaginary one counts as real, and any under 50 cm⁻¹ is raised to that. Estimated vibrations come from a rule of ours, which turns a gas's rigid motions into soft vibrations and is fitted to calculated ones, so their prefactors are only typical ones. On 919 calculated states, most of them outside that fit, it misses the free energy's thermal part by 12% on average (about 13-fold in a rate at 280 °C), and by far more with bulky ligands, so it's shifted to match a like calculated state where there is one. For a bulky precursor that is bonded or reacting on an insulator's layer, that shift instead comes from fits of ours to how tightly its structure is held, made on about 4,000 calculated states. With each face left out in turn, they miss those states' thermal part by 5% on average (about threefold in a rate at 250 °C). They're less sure in the most crowded states, and at a top that is no saddle. On a conductor's layer the same fits are used, and are less sure, since they were made on insulators. They're corrected there by half of their mean miss on the clean face, for that precursor or else for others. Every site is taken to cover 0.2 nm², to match the calculated one, to ignore its neighbours and to trap each molecule that strikes it while it's empty. Desorption follows from that by detailed balance. “At once” marks a constant over kT/h, about 10¹³ s⁻¹, where this theory fails and no spread is given. A reaction's rate is how fast an unreacted site is converted for good, if that were its only reaction. A product can fall back until its by-product leaves, or until a further step uses it up, which is assumed to take a second. Only the time that a site spends unreacted is counted, so a rate can exceed that step's. A reaction with no barrier, whose product lies below the bound molecule, is taken straight from the gas, with no wait as that molecule, so its rate is an upper limit. A layer's group that leaves as a molecule counts as lost only once it's in the gas. An H atom that splits off an arriving molecule on a metal is assumed not to return. The rate includes the wait for a molecule, so it can't exceed the collisions, and methods that all reach that limit may still differ on the barrier. Tunnelling, other conformers and a weakly bound molecule's free gliding are left out, so the spread isn't the whole error. These are single steps on an ideal face, and not rates of growth.", "celsius": [150, 250, 350], "pressures_Pa": {"precursor": 10, "inhibitor": 100, "co-reactant": 100}}, "surfaces": {"Ru(0001)": {"is": "bare Ru(0001)", "work_function_eV": {"r²SCAN+rVV10": 5.15}}, "Si₃N₄": {"is": "amorphous Si₃N₄ with 4.3 NH₂ and 4.3 NH per nm²", "note": "This is one patch of 1.2 nm² of one glass, whose sites differ from each other and from other patches'. Its top has tetrahedra that share an edge, which may be unusually reactive.", "slab's_band_edges_from_the_vacuum_eV": {"r²SCAN+rVV10": {"highest_filled": -4.53, "lowest_empty": -0.76}, "HSE06-D3(BJ)": {"highest_filled": -5.15, "lowest_empty": -0.75}}}}, "precursor_on_the_clean_surfaces": {"Ru(0001)": {"cell": "1.01 nm², 64 atoms before the gas, 3×3 k-points and 540 eV", "whole_molecule": {"held_by": "9 bonds between its C and the face's Ru, 3 bonds between its O and the face's Ru and 3 bonds between its Ru and the face's Ru", "shortest_distances_Å": {"its C to the face's Ru": 2.13, "its O to the face's Ru": 2.13, "its Ru to the face's Ru": 2.76}, "its_most_stretched_bond": "C–O, by 9%", "bader_charge_of_the_bound_molecule_e": -1.48, "binding_energy_eV": {"r²SCAN+rVV10": -4.14, "rev-vdW-DF2": -3.49, "optB88-vdW": -3.22, "spread": "0.92 eV (22%)"}, "vibrations": "calculated", "desorption": {"log10_prefactor_per_second_at_250_C": 20.8, "log10_rate_constant_per_second": {"r²SCAN+rVV10": [-28.4, -19.0, -12.6], "rev-vdW-DF2": [-20.7, -12.7, -7.4], "optB88-vdW": [-17.4, -10.1, -5.1], "spread": [11.0, 8.9, 7.5]}}}, "fastest_reaction_by_r²SCAN+rVV10_at_250_C": {"equation": "Ru(dmbd)(CO)₃ → Ru(dmbd)(CO)₂* + CO*", "doubts": ["Some of these results are doubtful; see the notes after them."], "sort": "scission of its Ru–CO bond", "bader_charge_of_the_gas's_atoms_at_its_end_e": -1.04, "vibrations": "calculated", "notes_on_the_results": {"doubts": ["No barrier was found on the path to its product, so its rate is an upper limit.", "Its reaction energy is that of a lower form of the product, to which no way was calculated."]}}, "other_reactions": [{"equation": "Ru(dmbd)(CO)₃ → C₉H₉O₃Ru* + H*, by C–H scission", "doubts": ["Some of these results are doubtful; see the notes after them."], "notes_on_the_results": {"doubts": ["In its product's settled form a further bond (Ru–C) is 43% longer than in the gas, and so has all but parted.", "Its reaction energy is that of a lower form of the product, to which no way was calculated."]}}]}, "Si₃N₄": {"cell": "1.16 nm², 105 atoms before the gas, 1×1 k-points and 540 eV", "doubts": ["Some of these results are doubtful; see the notes after them."], "whole_molecule": {"held_by": "no bond or hydrogen bond, going by distances", "shortest_distances_Å": {"its C to the face's H": 2.4}, "bader_charge_of_the_bound_molecule_e": -0.02, "binding_energy_eV": {"r²SCAN+rVV10": -0.78, "rev-vdW-DF2": -0.67, "optB88-vdW": -0.92, "HSE06-D3(BJ)": -0.88, "ωB97M-V": -0.84, "spread": "0.25 eV (32%)"}, "vibrations": "calculated", "desorption": {"log10_prefactor_per_second_at_250_C": 17.9, "log10_rate_constant_per_second": {"r²SCAN+rVV10": [9.8, 11.4, 12.4], "rev-vdW-DF2": [11.2, 12.5, "at once"], "optB88-vdW": [8.2, 10.1, 11.3], "HSE06-D3(BJ)": [8.6, 10.4, 11.6], "ωB97M-V": [9.1, 10.8, 11.9], "spread": [3.0, 2.4, null]}}}, "fastest_reaction_by_r²SCAN+rVV10_at_250_C": {"equation": "Ru(dmbd)(CO)₃ → Ru(dmbd)(CO)₂* + CO", "sort": "loss of its CO to the gas", "lengths_at_its_top_Å": {"Ru–C, parting": 1.86, "Ru–N, forming": 2.95}, "reaction_energy_with_the_by_product_in_the_gas_eV": {"r²SCAN+rVV10": 0.2, "rev-vdW-DF2": 0.27, "optB88-vdW": 0.02, "HSE06-D3(BJ)": 0.03, "ωB97M-V": -0.07, "spread": "0.34 eV (170%)"}, "desorption_barrier_of_the_by_product_eV": {"r²SCAN+rVV10": 0.16, "rev-vdW-DF2": 0.13, "optB88-vdW": 0.21, "HSE06-D3(BJ)": 0.18, "ωB97M-V": 0.16, "spread": "0.08 eV (50%)"}, "vibrations": "calculated", "log10_prefactor_per_second_at_250_C": 13.6}, "other_reactions": [{"equation": "Ru(dmbd)(CO)₃ → RuC₉H₁₀O₃(NH₂)*, with what it took from the face in brackets"}, {"equation": "N–H* + Ru(dmbd)(CO)₃ → N–Ru(CO)₃(dmbd·H)*", "notes_on_the_results": {"doubts": ["At 250 °C its product mostly falls back.", "A path with a saddle 0.88 eV lower was passed over, for its poorer product or its other stages."]}}], "notes_on_the_results": {"doubts": ["D3's coefficients for Ru switch near these structures, by a step of about 0.09 eV for each such atom, so HSE06-D3(BJ)'s values are less sure."]}}}, "inhibitor_on_the_clean_surfaces": {"Ru(0001)": {"cell": "1.01 nm², 64 atoms before the gas, 3×3 k-points and 510 eV", "whole_molecule": {"held_by": "1 bond between its N and the face's Ru and 4 bonds between its C and the face's Ru", "shortest_distances_Å": {"its N to the face's Ru": 2.08, "its C to the face's Ru": 2.15}, "its_most_stretched_bond": "C–N, by 4%", "bader_charge_of_the_bound_molecule_e": -0.53, "binding_energy_eV": {"r²SCAN+rVV10": -2.79, "rev-vdW-DF2": -2.39, "optB88-vdW": -2.14, "spread": "0.65 eV (23%)"}, "vibrations": "calculated", "desorption": {"log10_prefactor_per_second_at_250_C": 17.9, "log10_rate_constant_per_second": {"r²SCAN+rVV10": [-15.4, -9.0, -4.7], "rev-vdW-DF2": [-10.6, -5.1, -1.4], "optB88-vdW": [-7.6, -2.7, 0.6], "spread": [7.8, 6.3, 5.3]}}}, "fastest_reaction_by_r²SCAN+rVV10_at_250_C": {"equation": "pyridine → C₅H₄N* + H*, by C–H scission", "doubts": ["Some of these results are doubtful; see the notes after them."], "sort": "scission of one of its C–H bonds", "lengths_at_its_top_Å": {"C–H, parting": 1.62}, "bader_charge_of_the_gas's_atoms_at_its_end_e": -0.96, "reaction_energy_eV": {"r²SCAN+rVV10": -2.65, "rev-vdW-DF2": -2.24, "optB88-vdW": -1.93, "spread": "0.72 eV (27%)"}, "vibrations": "calculated", "notes_on_the_results": {"doubts": ["By r²SCAN+rVV10 at 250 °C its H could return within a second, so its rate holds only if that H is carried off."]}}}, "Si₃N₄": {"cell": "1.16 nm², 105 atoms before the gas, 1×1 k-points and 510 eV", "whole_molecule": {"held_by": "1 bond between its N and the face's Si", "shortest_distances_Å": {"its N to the face's Si": 2.22}, "bader_charge_of_the_bound_molecule_e": 0.0, "binding_energy_eV": {"r²SCAN+rVV10": -0.68, "rev-vdW-DF2": -0.63, "optB88-vdW": -0.75, "HSE06-D3(BJ)": -0.72, "ωB97M-V": -0.72, "spread": "0.12 eV (18%)"}, "vibrations": "calculated", "desorption": {"log10_rate_constant_per_second": {"r²SCAN+rVV10": [10.3, 11.6, 12.4], "rev-vdW-DF2": [10.9, 12.1], "optB88-vdW": [9.5, 10.9, 11.9], "HSE06-D3(BJ)": [9.8, 11.2, 12.1], "ωB97M-V": [9.8, 11.2, 12.1]}}}, "reactions": "None was found, of the sorts that are searched."}}, "inhibitor_layers": {"Ru(0001)": {"form": "a layer of C₅H₄N from pyridine, held by C–Ru and N–Ru bonds (pyridine → C₅H₄N* + ½ H₂)", "molecules_in_the_cell": 8, "molecules_per_nm2": 5.1, "height_Å": 5.2, "bonds_to_the_face": {"N–Ru": {"for_each_molecule": 1.2, "mean_Å": 2.16}, "C–Ru": {"for_each_molecule": 1.4, "mean_Å": 2.13}}, "share_of_the_face_hidden_from_above": 0.98, "widest_opening_from_above_Å": 0.4, "widest_opening_with_one_missing_Å": 1.7, "energy_of_adding_the_first_eV": {"r²SCAN+rVV10": -1.98, "rev-vdW-DF2": -1.7, "optB88-vdW": -1.46, "spread": "0.52 eV (26%)"}}, "Si₃N₄": {"no_layer": "No layer was built, since by r²SCAN+rVV10 the whole molecule leaves within a second even at 100 °C, and no reaction that was found would leave a lasting product within an hour at 1 kPa and up to 400 °C."}}, "precursor_on_a_full_layer": {"Ru(0001)": {"cell": "1.57 nm², with 180 atoms in the slab and its layer, 2×2 k-points and a cutoff of 540 eV", "whole_molecule": {"held_by": "no bond or hydrogen bond, going by distances", "shortest_distances_Å": {"its H to an inhibitor's H": 2.23}, "height_of_its_Ru_above_the_undisturbed_layer's_highest_heavy_atom_Å": 4.4, "bader_charge_of_the_bound_molecule_e": -0.01, "binding_energy_eV": {"r²SCAN+rVV10": -0.45, "rev-vdW-DF2": -0.39, "optB88-vdW": -0.58, "spread": "0.19 eV (42%)"}, "vibrations": "estimated", "desorption": {"log10_rate_constant_per_second": {"r²SCAN+rVV10": ["at once", "at once", "at once"], "rev-vdW-DF2": ["at once", "at once", "at once"], "optB88-vdW": ["at once", "at once"]}}}}}, "precursor_on_a_layer_with_one_molecule_missing": {"Ru(0001)": {"cell": "1.57 nm², with 170 atoms in the slab and its layer, 2×2 k-points and a cutoff of 540 eV", "whole_molecule": {"held_by": "no bond or hydrogen bond, going by distances", "shortest_distances_Å": {"its Ru to an inhibitor's H": 3.23}, "height_of_its_Ru_above_the_undisturbed_layer's_highest_heavy_atom_Å": 3.5, "bader_charge_of_the_bound_molecule_e": -0.02, "binding_energy_eV": {"r²SCAN+rVV10": -0.36, "rev-vdW-DF2": -0.26, "optB88-vdW": -0.43, "spread": "0.17 eV (47%)"}, "vibrations": "estimated", "desorption": {"log10_rate_constant_per_second": {"r²SCAN+rVV10": ["at once", "at once", "at once"], "rev-vdW-DF2": ["at once", "at once", "at once"], "optB88-vdW": ["at once", "at once", "at once"]}}}, "fastest_reaction_by_r²SCAN+rVV10_at_250_C": {"equation": "Ru(dmbd)(CO)₃ → C₉H₉O₃Ru* + H*, by C–H scission", "doubts": ["Some of these results are doubtful; see the notes after them."], "sort": "scission of one of its C–H bonds", "lengths_at_its_top_Å": {"C–H, parting": 1.98}, "vibrations": "estimated", "log10_prefactor_per_second_at_250_C": 12.1, "notes_on_the_results": {"doubts": ["By r²SCAN+rVV10 at 250 °C its H could return within a second, so its rate holds only if that H is carried off.", "Its product has a RuC₉H₉O₃ with no bond to the face or the layer. Whether that would stay wasn't calculated.", "The search met a form of the layer that lies 0.22 eV below the one that it was given, and its energies count from that.", "The single point of the reaction's top lies 0.07 eV below the run that made its structure, so the two are probably in different electronic states."]}}, "notes_on_the_results": {"doubts": ["The search met a form of the layer that lies 0.22 eV below the one that it was given, and its energies count from that."]}}}, "comparison": {"about": "These are calculated steps on ideal slabs, and no forecast of whether or where a film grows, even where the methods agree. A rule that we built on such steps called 22 of 50 published cases of selective deposition rightly (44%), where always saying “no selectivity” gets 25. What follows comes from the same states as the rates above. The precursor's uptake is how often an empty site gains it for at least a second. Where the bound molecule stays that long, every collision is assumed to count, less any that a calculated saddle before that state turns back. Otherwise it's the collisions times the chance of its likeliest reaction that leaves its central atom there. It has a range where a product can fall back or carry that atom off, or where the whole molecule, if it ignored its neighbours, would fill most sites but leaves within a second, as the further step that uses that state up takes a second or no time. Where r²SCAN+rVV10 has a by-product leave within that second, its calculated exit is the further step, and gives no range. By our own criterion the inhibitor stays where a lone molecule takes the layer's form within 100 s at 100 Pa, and then can't return to the gas within a second. A form that loses an H to a metal, or an acidic one to a bare metallic nitride's N or a metal's adsorbed O (whose hop to the metal is assumed), stays instead unless it's over 0.2 eV uphill in free energy, with that H adsorbed or gone as H₂ at 0.1 Pa, and always where we lack the H's energy. The layer is then taken to be complete, unless heat removes one of its molecules, or takes one over the top of a scission on a metal (other than a β hydrogen's), within a second, which may only thin it, and the precursor then has no rate. Nor has it where a form that wouldn't last crosses such a top, or loses one of two fragments other than H, sooner than it returns to the gas. Otherwise, where no form stays the surface is taken to be clean, though a few molecules may still break there, and where only another form does, whose layer wasn't calculated, the precursor has no rate. A layer is full by our own cut-off on what a further molecule gains, and a missing molecule's site is as it was before the inhibitor came. Further bonds, cross-links and reactions of a molecule's leftover ligands are left out, and only a few sorts of loss were searched. A form that has given off a by-product is assumed not to return, though on a hydroxylated oxide it might, by taking a neighbouring OH's proton.", "the_inhibitor's_fate": {"Ru(0001)": {"note": "These leave out its decomposition, which has no calculated rate.", "r²SCAN+rVV10": ["stays unless it decomposes", "stays unless it decomposes", "stays unless it decomposes"], "rev-vdW-DF2": ["stays unless it decomposes", "stays unless it decomposes", "stays unless it decomposes"], "optB88-vdW": ["stays unless it decomposes", "stays unless it decomposes", "stays unless it decomposes"]}, "Si₃N₄": {"r²SCAN+rVV10": ["doesn't stay", "doesn't stay", "doesn't stay"], "rev-vdW-DF2": ["doesn't stay", "doesn't stay", "doesn't stay"], "optB88-vdW": ["doesn't stay", "doesn't stay", "doesn't stay"], "HSE06-D3(BJ)": ["doesn't stay", "doesn't stay", "doesn't stay"], "ωB97M-V": ["doesn't stay", "doesn't stay", "doesn't stay"]}}, "log10_of_the_precursor's_uptake_on_Ru(0001)_over_that_on_Si₃N₄": {"without the inhibitor": {"rev-vdW-DF2": [17.5, 15.0, 13.3], "optB88-vdW": [14.2, 12.3, 11.0]}}, "at_250_C": {"the inhibitor": "By r²SCAN+rVV10, on Ru(0001) the inhibitor stays unless it decomposes, and on Si₃N₄ it doesn't stay. On Ru(0001) no rate is given for the layer's loss by heat or H₂. The film's own surface is like Ru(0001), so in this model further doses of the inhibitor would fare on the film as they do there.", "without the inhibitor": "By r²SCAN+rVV10, on Ru(0001) the precursor binds by 4.1 eV and stays, and is assumed to be taken up at every collision, which is an upper limit, as any barrier on its way in is left out. On Si₃N₄ the precursor is taken up by reacting (Ru(dmbd)(CO)₃ → Ru(dmbd)(CO)₂* + CO), at under 10^-10 s⁻¹. Its calculated uptake is at least tenfold faster on Ru(0001) by all 3 methods."}}, "run_times": {"about": "Measured hours of all the calculations that this pair draws on, most of which other records share. A card is a GPU.", "programs": ["dft", "dft", "PET-MAD-S 1.6.0", "dft-python", "simple-dftd3 1.7"], "r²SCAN+rVV10": {"core_hours": 1376.44, "card_hours": 0.61}, "rev-vdW-DF2": {"core_hours": 219.72}, "optB88-vdW": {"core_hours": 195.65}, "HSE06-D3(BJ)": {"core_hours": 0.08, "card_hours": 0.08}, "ωB97M-V": {"core_hours": 0.23, "card_hours": 0.17}, "searches, and other runs": {"core_hours": 477.08, "card_hours": 0.21}}}